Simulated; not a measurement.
{"material": "amorphous Ti₅₈Hf₄₂ oxide", "family": "amorphous high-κ oxides", "design": {"base": "Hf", "second": "Ti", "second_percent": 58, "third": null, "third_percent": 0, "fourth": null, "fourth_percent": 0, "nitrogen": 0}, "nominal_atomic_percent": {"Hf": 14.0, "O": 66.67, "Ti": 19.33}, "method": "One cell of this glass, which learned potentials quenched from the melt and DFT then relaxed. One cell's values scatter about the glass's. Springs kept the hot anions from pairing. So fast a quench leaves more disorder than a real glass has, and the composition may really crystallise or unmix. VASP then calculated the cells in r²SCAN+rVV10 at one k-point, without spin. A cell counts as relaxed if no force is over 0.15 eV/Å. A learned potential proposes how the ions follow a strain or a field, and directions in which it slides are pinned. That can leave one cell's modulus a fifth too high. The moduli are Voigt's averages, an upper bound. Neighbours are counted within 1.32 times the cation's usual distance to its three nearest anions, and their means are over the cations. The mean bond length averages each kind of bond's median. The formation energy is from the elements' crystals and molecules, whose runs had their own cutoff and k-meshes, with no correction. The electrons' responses are plain r²SCAN's. The spectrum is of independent electrons on a finer mesh, with the empty bands raised by HSE06's shift. Tauc's line is fitted where α is 30,000 to 200,000 per cm, and no gap is given where it ends well below the cells' lowest transitions. The index is at 633 nm, from ε∞ in a finite field, with that spectrum's dispersion.", "check_against_measurements": {"summary": "Against measurements on dense films and bulk glasses of oxides and oxynitrides, this method's mean error, and its root-mean-square error in a change, were: density 1% low and 5% (45 cases); Young's modulus 18% low and 21% (29 cases); index 1% high and 3% (34 cases); dielectric constant κ 3% low and 37% (76 cases); Tauc gap 13% low and 23% (31 cases, and 1 with no value). Over amorphous materials of all sorts, they were 1% high and 2% for 50 bond lengths, and 1% high and 13% for 53 coordination numbers. No formation energy or thermal conductivity was compared.", "properties": {"density": {"bar": "met", "least_change_taken_as_resolved": "12%"}, "Young's modulus": {"bar": "missed, with an error in a change of 21% (23% among films), against a bar of 11% and 64% for predicting no change", "least_change_taken_as_resolved": "26%"}, "refractive index": {"bar": "missed, with an error in a change of 4.1% among films, against a bar of 3.5% and 19% for predicting no change", "least_change_taken_as_resolved": "7%"}, "dielectric constant κ": {"bar": "missed, with an error in a change of 37% (45% among films), against a bar of 15% and 90% for predicting no change", "least_change_taken_as_resolved": "57%"}, "Tauc gap": {"bar": "missed, with an error in a change of 23%, against a bar of 9% and 39% for predicting no change", "least_change_taken_as_resolved": "26%"}, "mean bond length": {"bar": "missed, with an error in a change of 2.7% among films, against a bar of 2% and 22% for predicting no change", "least_change_taken_as_resolved": "4%"}, "mean coordination number": {"bar": "missed, with an error in a change of 13% (15% among films), against a bar of 10% and 69% for predicting no change", "least_change_taken_as_resolved": "17%"}}}, "atoms_in_the_cell": {"Hf": 14, "O": 68, "Ti": 20}, "density_g_per_cm3": 6.205, "youngs_modulus_gpa": 128.825, "mean_coordination": 5.853, "mean_bond_length_angstrom": 2.011, "formation_energy_ev_per_atom": -3.485, "bulk_modulus_gpa": 119.612, "shear_modulus_gpa": 48.779, "failures": [], "structure_from_the_learned_potential": {"cubic_cell_side_angstrom": 10.664, "positions_angstrom": {"Hf": [[2.83, 5.572, 0.347], [9.815, 1.887, 1.268], [3.756, 2.09, 8.805], [10.639, 8.037, 4.113], [5.258, 6.992, 6.738], [7.145, 9.617, 4.445], [6.469, 9.981, 7.711], [5.955, 4.449, 8.962], [5.896, 5.251, 1.562], [2.48, 3.73, 3.074], [7.725, 7.19, 9.937], [3.79, 9.279, 9.469], [8.798, 2.035, 7.469], [5.307, 1.549, 2.82]], "O": [[4.622, 0.637, 7.632], [4.856, 2.387, 5.008], [10.161, 0.288, 8.011], [10.155, 3.136, 8.749], [6.446, 3.325, 2.836], [1.491, 4.88, 1.732], [1.909, 8.883, 4.12], [3.453, 7.61, 5.826], [1.791, 5.13, 9.047], [9.384, 10.653, 1.522], [2.125, 1.979, 4.325], [9.28, 2.252, 3.265], [7.495, 0.844, 8.532], [8.781, 8.79, 3.483], [2.283, 2.594, 7.578], [8.189, 10.104, 6.291], [6.967, 6.118, 3.031], [7.92, 8.567, 8.311], [4.181, 0.219, 3.847], [2.271, 10.605, 1.987], [5.663, 10.082, 5.79], [2.67, 3.001, 10.344], [9.743, 4.115, 0.825], [6.672, 7.709, 5.436], [5.734, 10.096, 9.722], [9.236, 6.803, 5.319], [5.52, 2.436, 9.939], [9.182, 5.859, 9.19], [10.505, 8.697, 8.949], [6.403, 6.286, 8.338], [7.028, 0.881, 3.822], [4.09, 9.17, 0.81], [3.159, 7.274, 9.571], [0.506, 1.014, 10.512], [0.305, 0.241, 4.063], [3.605, 2.284, 2.031], [6.059, 0.539, 1.281], [4.043, 4.876, 2.168], [6.046, 5.211, 5.592], [2.899, 0.506, 9.821], [7.231, 4.889, 10.621], [4.983, 8.547, 7.929], [1.493, 7.158, 7.305], [2.667, 10.567, 5.855], [3.16, 4.569, 4.883], [0.84, 6.561, 0.058], [0.57, 3.914, 3.991], [6.146, 8.989, 2.833], [8.553, 4.456, 4.696], [10.281, 2.263, 6.091], [10.108, 6.16, 3.122], [4.682, 5.005, 10.386], [4.966, 3.315, 7.584], [1.208, 6.499, 4.74], [1.67, 9.043, 10.463], [7.731, 3.58, 8.375], [0.302, 8.466, 2.087], [2.179, 9.477, 8.055], [8.206, 2.141, 0.081], [0.12, 8.916, 6.058], [2.891, 7.143, 1.678], [6.066, 7.176, 0.604], [7.728, 9.053, 0.343], [0.72, 4.809, 6.521], [1.034, 2.355, 1.949], [7.592, 2.34, 5.916], [9.062, 7.047, 0.851], [3.922, 5.476, 7.081]], "Ti": [[7.539, 6.123, 4.687], [4.67, 4.039, 5.878], [1.073, 3.836, 8.065], [0.226, 2.027, 4.45], [2.245, 1.601, 0.782], [2.078, 8.815, 6.232], [8.882, 4.233, 9.765], [10.315, 5.187, 4.89], [7.735, 2.704, 4.164], [1.35, 7.381, 9.168], [4.332, 0.683, 5.72], [2.16, 8.71, 1.565], [2.156, 0.08, 3.836], [10.428, 5.75, 1.384], [5.911, 9.072, 1.093], [9.505, 9.313, 7.391], [2.302, 5.941, 6.117], [0.862, 10.362, 9.248], [9.136, 8.906, 1.637], [6.721, 1.151, 10.295]]}}, "structure_relaxed_by_dft": {"cubic_cell_side_angstrom": 10.674, "positions_angstrom": {"Hf": [[2.794, 5.5, 0.225], [9.855, 1.919, 1.263], [3.75, 2.1, 8.838], [10.639, 8.031, 4.093], [5.26, 7.01, 6.749], [7.156, 9.598, 4.464], [6.474, 10.001, 7.749], [5.967, 4.45, 8.952], [5.867, 5.331, 1.508], [2.485, 3.756, 3.047], [7.728, 7.205, 9.935], [3.797, 9.286, 9.483], [8.794, 2.032, 7.483], [5.329, 1.536, 2.877]], "O": [[4.623, 0.625, 7.683], [4.841, 2.365, 5.063], [10.177, 0.308, 8.018], [10.138, 3.121, 8.768], [6.46, 3.283, 2.931], [1.488, 4.901, 1.692], [1.889, 8.898, 4.143], [3.446, 7.639, 5.864], [1.852, 4.927, 9.002], [9.452, 0.002, 1.495], [2.122, 1.995, 4.342], [9.322, 2.258, 3.252], [7.513, 0.848, 8.571], [8.803, 8.831, 3.466], [2.241, 2.465, 7.607], [8.199, 10.12, 6.316], [6.965, 6.112, 3.025], [7.93, 8.585, 8.331], [4.178, 0.206, 3.897], [2.273, 10.615, 2.016], [5.69, 10.112, 5.825], [2.778, 3.006, 10.444], [9.773, 4.135, 0.802], [6.675, 7.714, 5.437], [5.739, 10.116, 9.757], [9.23, 6.807, 5.281], [5.547, 2.457, 9.936], [9.154, 5.87, 9.151], [10.491, 8.77, 9.004], [6.401, 6.3, 8.342], [7.052, 0.856, 3.863], [4.094, 9.171, 0.817], [3.136, 7.274, 9.545], [0.538, 1.062, 10.515], [0.305, 0.264, 4.089], [3.624, 2.256, 2.097], [6.068, 0.554, 1.304], [4.047, 4.85, 2.133], [6.051, 5.21, 5.611], [2.916, 0.508, 9.858], [7.23, 4.906, 10.628], [5.001, 8.559, 7.953], [1.459, 7.147, 7.328], [2.651, 10.562, 5.883], [3.161, 4.575, 4.876], [0.817, 6.503, 10.595], [0.577, 3.934, 3.97], [6.126, 9.022, 2.853], [8.566, 4.455, 4.696], [10.312, 2.315, 6.128], [10.135, 6.164, 3.102], [4.694, 5.057, 10.361], [4.901, 3.343, 7.605], [1.209, 6.526, 4.756], [1.679, 9.07, 10.487], [7.73, 3.582, 8.375], [0.315, 8.441, 2.073], [2.169, 9.454, 8.088], [8.213, 2.167, 0.109], [0.086, 8.902, 6.064], [2.865, 7.109, 1.576], [6.071, 7.211, 0.599], [7.732, 9.079, 0.355], [0.728, 4.812, 6.491], [1.067, 2.38, 1.948], [7.584, 2.341, 5.943], [9.085, 7.076, 0.816], [3.919, 5.494, 7.061]], "Ti": [[7.53, 6.111, 4.684], [4.665, 4.043, 5.868], [1.034, 3.748, 7.986], [0.24, 2.044, 4.475], [2.293, 1.581, 0.822], [2.053, 8.812, 6.225], [8.887, 4.252, 9.759], [10.314, 5.189, 4.868], [7.771, 2.68, 4.178], [1.334, 7.485, 9.159], [4.325, 0.665, 5.773], [2.19, 8.695, 1.573], [2.166, 0.094, 3.861], [10.46, 5.771, 1.352], [5.919, 9.12, 1.104], [9.506, 9.334, 7.399], [2.292, 5.935, 6.132], [0.865, 10.413, 9.268], [9.166, 8.936, 1.611], [6.734, 1.173, 10.327]]}}, "run_times": ["melt and quench on the learned potential PET-MAD-S 1.6 (with VASP's single points, to correct its pressure), 6 runs (99 to 102 atoms): 6,326 to 8,088 s each on 4 vCPUs (AMD EPYC).", "r²SCAN+rVV10 relaxation in VASP, 6 runs (99 to 102 atoms): 527 to 1,460 s each on 16 vCPUs (AMD EPYC, Intel Xeon).", "r²SCAN response to a field in VASP, 4 runs (99 to 102 atoms): 1,415 to 2,150 s each on 16 vCPUs (AMD EPYC).", "r²SCAN+rVV10 force constants in VASP, 4 runs (99 to 102 atoms): 629 to 1,115 s each on 16 vCPUs (AMD EPYC, Intel Xeon).", "r²SCAN+rVV10 elastic constants in VASP, 6 runs (99 to 102 atoms): 1,219 to 3,028 s each on 16 vCPUs (AMD EPYC, Intel Xeon).", "HSE06 levels in VASP, 4 runs (99 to 102 atoms): 237 to 341 s each on 16 vCPUs (AMD EPYC).", "r²SCAN optical spectrum in VASP, 4 runs (99 to 102 atoms): 569 to 958 s each on 16 vCPUs (AMD EPYC, Intel Xeon)."]}